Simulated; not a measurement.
{"formula": "Cs3TeF8", "space_group": "I-42m", "property": "relaxed structure and formation energy", "method": {"name": "r²SCAN", "program": "dft", "known_error": "On oxides and halides in our tests, it missed measured formation enthalpies by 0.07 eV per atom and volumes by 1% on average. Its competing phases and elements may have used any of our builds. Put on one zero, their energies agreed within 0.13 meV per atom in nine of ten, but about one magnetic run in fifty ended in another state."}, "notes": ["A learned potential took the relaxation's first steps, and DFT finished it. No distortion of lower symmetry was looked for, except any that an order of spins or orbitals brings, so the crystal may be unstable against one.", "The values with spin–orbit coupling rest on a further run, with no atom moved and the spins started along c. All the others leave it out.", "The hull is built from a list of measured and predicted phases of these elements, in the same method. Most of those were relaxed by a learned potential and then loosely by DFT, which in a few left the potential's cell as it was.", "A label such as Cs1 counts that element's sites, in the structure's order.", "The formation energy is relative to bcc Cs, trigonal Te and F₂ molecules.", "Its gap is called direct or indirect in the zone of the magnetic cell, which is twice as large as the crystal's primitive cell and folds its bands.", "r²SCAN can choose the wrong magnetic order, or give one to a crystal that really has none."], "caution": "Some of these results are doubtful; see the notes after them.", "structure": {"cell": {"a": 7.211, "c": 9.209}, "sites": [["Cs", "2a", 0, 0, 0], ["Cs", "4d", 0, 0.5, 0.25], ["Te", "2b", 0, 0, 0.5], ["F", "8i", 0.1202, 0.1202, 0.3147], ["F", "8i", 0.1945, 0.1945, 0.5645]], "relaxed_in": "r²SCAN", "before_relaxation": {"source": "a calculated one from the Alexandria database", "space_group": "I-42m", "cell": {"a": 7.274, "c": 9.492}, "sites": [["Cs", "2a", 0, 0, 0], ["Cs", "4d", 0, 0.5, 0.25], ["Te", "2b", 0, 0, 0.5], ["F", "8i", 0.121, 0.121, 0.3179], ["F", "8i", 0.1955, 0.1955, 0.5634]]}}, "values": {"formation_energy_eV_per_atom": -2.567, "energy_above_hull_meV_per_atom": 39, "cohesive_energy_eV_per_atom": 3.51, "band_gap_eV": 0.52, "gap_is_direct": false, "least_direct_gap_eV": 0.61, "density_g_per_cm3": 4.7, "volume_Å3_per_atom": 19.95, "magnetic_order": "antiferromagnetic", "kind_of_order_is_decided_in_this_method": true, "net_moment_μB_per_formula_unit": 0.0, "formation_energy_with_spin_orbit_eV_per_atom": -2.56, "band_gap_with_spin_orbit_eV": 0.52, "dimensions_of_bonding": 3, "is_polar": false, "nearest_neighbours_Å": {"Te–F": 2.07, "Cs–F": 2.93}, "neighbours": {"Cs1": "8 F (4 at 3.15 and 4 at 3.17 Å)", "Cs2": "8 F (4 at 2.93 and 4 at 3.12 Å) [4 more F at 3.90 Å]", "Te": "8 F (4 at 2.07 and 4 at 2.10 Å) [TeF₈ triangular dodecahedron]", "F1": "1 Te at 2.10 Å and 3 Cs (2 at 2.93 and 1 at 3.15 Å)", "F2": "1 Te at 2.07 Å and 3 Cs (2 at 3.12 and 1 at 3.17 Å)"}, "lowest_mixture_of_other_formulas": [{"formula": "CsTeF7", "space_group": "Pa-3", "share_of_atoms": 0.375, "formation_energy_eV_per_atom": -2.384, "structure_is_by_analogy": true}, {"formula": "Cs2TeF6", "space_group": "P31c", "share_of_atoms": 0.375, "formation_energy_eV_per_atom": -2.662, "structure_is_from": "our own calculations"}, {"formula": "CsF", "space_group": "Fm-3m", "share_of_atoms": 0.25, "formation_energy_eV_per_atom": -2.856, "structure_is_from": "the Materials Project"}], "energy_above_that_mixture_meV_per_atom": 39}, "notes_on_the_results": {"notes": ["Another structure of this formula, one built by analogy with a form of Cs₃BiF₈, in space group P6_3mc, lies 37 meV per atom below the crystal. That structure has a formation energy of −2.604 eV per atom and 20.8 Å³ per atom, and is listed with 24 atoms in its primitive cell. On its own mesh of k-points, that structure's gap is 0.7 eV in r²SCAN (a full calculation may find another magnetic order, and a gap that differs by about 1 eV).", "The relaxed crystal is itself among the listed phases, one from Alexandria.", "Where a spin is spread over several atoms, as here, the gap in r²SCAN was typically about half of HSE06's in our tests.", "By the formula's charges, its Te has a partly filled s shell, so in the real crystal those ions may split into two valences, and have no moments. In our tests the lowest forms of BaBiO₃, SrBiO₃ and BiO₂ had two Bi sites and no moments."]}, "run_times": {"relaxation_and_ground_state": ["The learned potential PET-MAD, first guess at the structure, which DFT may not use (12 atoms): 15 s on 4 vCPUs (AMD EPYC).", "r²SCAN single point, 4 runs (12 atoms): from 16 s (5×5×5 k-mesh, light settings) to 29 s (128 k-points, spin-polarised, light settings) on 4 vCPUs (Intel Xeon), summing to 92 s.", "r²SCAN single point, 6 runs (spin-polarised): from 7 s (24 atoms, 64 k-points, light settings) to 39 s (24 atoms, 192 k-points) on 16 vCPUs, summing to 2.1 min.", "r²SCAN relaxation (12 atoms, 192 k-points, spin-polarised, 5 steps): 23 s on 16 vCPUs (Intel Xeon).", "r²SCAN single point with band energies, 3 runs (24 atoms, spin-polarised): from 11 s (36 k-points, bands at 10 k-points) to 55 s (192 k-points, bands at 41 k-points) on 16 vCPUs, summing to 1.7 min.", "r²SCAN+SOC single point with band energies (24 atoms, 36 k-points, bands at 10 k-points): 39 s on 16 vCPUs (Intel Xeon).", "Together these used 84 vCPU-minutes."]}}